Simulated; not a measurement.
{"formula": "MgPt2Zn5", "space_group": "Immm", "property": "optical response and colour of a metal", "method": {"name": "r²SCAN", "program": "dft", "known_error": "In our tests on 21 metals, its reflectance near 633 nm missed the measured one by 4 percentage points in the median, but by 19 to 28 in copper, TiN and AuAl₂, and in an earlier test by 38 in VN."}, "notes": ["The spectrum is that of independent particles, without local fields or spin–orbit coupling. The free electrons' damping isn't calculated, but taken as 0.1 eV. The transitions between bands are smeared by 0.1 eV, and their lifetimes, which would smooth peaks and dips, are left out.", "A reflectance is a flat surface's at normal incidence, and the colour is that of its mirror reflection in daylight. They and ε are means over polarisations. The film is free-standing and has that mean ε, and the sunlight is AM1.5G. The sphere is far smaller than the wavelength, and a value for a range is a mean over photon energy. The dip is the lowest clear local minimum from 390 to 750 nm, and its place is only rough.", "The lowest plasmon is taken as the first energy at which ε₁ rises through zero with an ε₂ under 2, or under 5 if that zero is sharp. The strongest peak of energy loss can lie far higher. Over 8 eV ε₁ often grazes zero, so the plasmon can be many eV wide, and another zero could have counted. Its energy hasn't been tested against measurement."], "values": {"unscreened_plasma_energy_of_free_electrons_eV": 6.13, "least_unscreened_plasma_energy_over_polarisations_eV": 4.98, "polarisation_of_plasmon_and_onset": "along a", "lowest_plasmon_eV": 13.11, "interband_onset_eV": null, "reflectance_percent": {"450 nm": 55, "550 nm": 64, "633 nm": 69, "650 nm": 70}, "permittivity_at_633_nm": {"ε1": -12, "ε2": 14}, "dip_in_reflectance": {"wavelength_nm": 410, "reflectance_percent": 49}, "interband_ε2": {"0.5 eV": 72, "0.75 eV": 61, "1 eV": 34, "1.25 eV": 27, "1.5 eV": 23, "2 eV": 14, "3 eV": 9.6, "5 eV": 5.1}, "plasmonic_quality_−ε1/ε2_at_633_nm": 0.83, "colour_CIELAB": {"L*": 84, "a*": 0, "b*": 8, "C*": 8}, "sunlight_absorbed_by_an_opaque_piece_percent": 29, "daylight_through_a_10_nm_film_percent": 29, "width_of_hyperbolic_range_eV": 0.0, "absorption_of_a_small_sphere_in_water_um2_per_um3": {"400 to 700 nm": 20, "700 to 1350 nm": 3.7}, "mean_interband_ε2_from_800_to_2500_nm": 42}, "structure": {"cell": {"a": 4.236, "b": 7.629, "c": 8.01}, "sites": [["Mg", "2a", 0, 0, 0], ["Pt", "4j", 0.5, 0, 0.192], ["Zn", "2d", 0.5, 0, 0.5], ["Zn", "8l", 0, 0.169, 0.3281]], "relaxed_in": "r²SCAN", "starting_structure": "a calculated one from the Alexandria database"}, "ground_state": {"method": "r²SCAN", "program": "dft", "energy_above_hull_meV_per_atom": 99, "magnetic_order": "none"}, "notes_on_the_results": {"notes": ["The free electrons' plasma energy is 6.13 eV (7.1 along a, 6.1 along b and 5.0 along c). The plasmon is given for light polarised along a, where the crystal conducts best. That polarisation's ε₁ first rises through zero at 3.01 eV, but with an ε₂ of 8.2 that is too damped to count as a plasmon. The lowest zero that is sharp, or has little loss, is the plasmon at 13.11 eV.", "Up to 8 eV, the mean ε₂ of the transitions between bands has a local peak of 12 at 3.3 eV. For light polarised along a, the ε₂ of the transitions between bands is already over 1 at 0.3 eV, the lowest energy that is looked at, so no onset is given. A clear window, in which it stays under 1 just above the plasmon, is looked for only where the plasmon lies under 5 eV.", "At 633 nm, by axis, ε is −14 + 12i along a, −15 + 14i along b and −6.6 + 17i along c. Depending on the polarisation, it reflects 73% along a, 74% along b and 60% along c, a contrast of 14 points.", "The absorption of a small sphere of it in water has no strong, clear peak between 0.5 and 5 eV, but rises to 104 μm² per μm³ by 5 eV. The sphere's plasmon needs ε₁ near −3.5 and a small ε₂.", "From 3.02 eV to 3.19 eV, ε₁ is negative for one polarisation and positive for another. But to count as hyperbolic it has to be larger in size than ε₂ in both, and no such range is 0.05 eV wide. Within that stretch it comes nearest at 3.12 eV, where ε is 0.64 + 10i along a, −6.2 + 8.0i along b and −0.42 + 14i along c."]}, "run_times": {"this_property": ["r²SCAN single point with independent-particle optics (8 atoms, 500 k-points, 250-point k-mesh for the optics, 105 bands, k·p interpolation between the k-points): 64 s on 4 vCPUs (AMD EPYC)."]}}